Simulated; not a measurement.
{"material": "amorphous Si₇₀Mg₃₀ oxynitride with 31% N", "nominal_atomic_percent": {"Mg": 12.14, "N": 18.46, "O": 41.09, "Si": 28.32}, "how_its_cells_were_made": "The learned potential PET-MAD-S 1.6 cooled 6 melts of about 98 atoms (starting temperature 3400 to 4000 K) at 75 to 88 K/ps, with its pressure corrected to DFT's, to 45% of their starting temperature, and then to 300 K in a few ps. VASP, in r²SCAN+rVV10 without spin, then relaxed each glass's atoms and volume at 0 K. Springs kept the hot anions from pairing. So fast a quench leaves more disorder than a real glass has, and the composition may really crystallise or unmix.", "cell": "Number 2 of 6. One cell's values scatter about the glass's.", "atoms_in_the_cell": {"Mg": 12, "N": 18, "O": 41, "Si": 28}, "structure": {"method": "A learned potential's quench, last relaxed in r²SCAN+rVV10 by our DFT code.", "cubic_cell_side_angstrom": 10.512, "positions_angstrom": {"Mg": [[5.76, 6.03, 8.51], [4.34, 8.48, 7.65], [6.75, 1.78, 8.76], [3.29, 10.21, 1.98], [7.14, 9.11, 8.88], [5.77, 5.6, 3.94], [8.0, 6.08, 10.24], [1.82, 0.27, 9.3], [9.47, 0.92, 9.87], [0.46, 5.52, 1.08], [4.71, 0.55, 4.83], [10.06, 10.42, 2.57]], "N": [[1.44, 9.29, 2.57], [1.83, 3.93, 1.52], [9.64, 8.87, 4.13], [2.63, 1.28, 0.69], [1.77, 6.43, 2.33], [6.33, 7.62, 7.07], [10.47, 9.68, 9.08], [7.99, 5.64, 8.17], [4.1, 5.72, 1.04], [6.55, 4.87, 2.28], [0.66, 1.66, 2.82], [8.6, 2.93, 9.15], [8.6, 3.39, 3.41], [6.71, 7.85, 4.04], [9.07, 4.77, 0.94], [0.57, 2.78, 5.03], [8.91, 1.02, 4.12], [3.23, 1.89, 4.0]], "O": [[7.46, 0.35, 10.05], [4.63, 1.81, 9.2], [2.96, 4.22, 8.77], [10.4, 2.29, 0.53], [0.37, 4.43, 9.71], [5.28, 3.55, 4.95], [3.06, 8.33, 0.77], [4.68, 9.58, 3.18], [8.63, 8.27, 7.74], [1.23, 2.02, 8.76], [4.85, 3.17, 0.88], [5.93, 10.46, 8.08], [2.73, 6.36, 6.92], [5.19, 0.58, 0.89], [6.22, 1.44, 3.97], [3.72, 4.71, 3.46], [1.79, 7.91, 4.96], [8.39, 8.01, 10.25], [4.76, 9.22, 5.78], [6.27, 5.12, 10.13], [2.94, 3.96, 5.81], [8.79, 6.24, 3.09], [0.58, 7.79, 7.18], [1.32, 0.03, 4.85], [4.36, 1.47, 6.58], [9.81, 10.2, 6.5], [7.13, 9.72, 2.06], [4.81, 4.83, 7.27], [1.16, 4.27, 7.34], [7.55, 1.72, 1.71], [8.73, 6.94, 5.65], [9.27, 3.89, 6.54], [7.4, 9.78, 5.61], [4.75, 7.49, 9.42], [0.58, 5.62, 5.43], [3.34, 10.09, 8.32], [9.61, 10.08, 0.85], [6.77, 5.36, 5.63], [6.87, 3.22, 7.25], [0.4, 7.69, 0.52], [5.6, 7.85, 1.39]], "Si": [[7.56, 1.92, 3.37], [5.96, 8.76, 2.71], [6.23, 8.6, 5.66], [1.45, 3.58, 8.8], [1.0, 9.06, 4.17], [9.59, 3.58, 10.38], [4.22, 1.81, 0.29], [8.21, 4.78, 2.43], [8.5, 7.45, 4.13], [9.81, 8.79, 10.43], [4.48, 0.68, 7.92], [1.67, 7.91, 1.63], [1.37, 6.87, 6.12], [0.26, 4.12, 6.01], [3.13, 4.76, 7.21], [8.9, 10.15, 5.14], [7.89, 6.89, 7.04], [5.96, 4.16, 6.26], [8.29, 4.0, 7.83], [10.08, 9.0, 7.59], [3.73, 3.41, 4.5], [9.92, 2.42, 3.83], [2.83, 5.15, 2.09], [1.41, 2.34, 1.39], [5.5, 4.68, 0.97], [6.83, 0.44, 1.04], [1.64, 1.57, 4.29], [4.35, 7.31, 0.48]]}}, "density": {"method": "The volume that VASP's r²SCAN+rVV10 gave after the learned potential's quench.", "known_error": "It was 4% from the measured density (root mean square) in 45 oxide glasses and dense films.", "g_per_cm3": 2.84}, "thermal_conductivity": {"method": "Calculated by the harmonic theory of Allen and Feldman, in r²SCAN+rVV10 without spin, by our plane-wave PAW DFT code. That relaxed the cell's atoms again at its volume, to 0.003 eV/Å, and found its force constants by perturbation theory, at 500 eV and Γ. They were interpolated to 4×4×4 wavevectors, with the long-ranged forces of the Born charges. A mode's diffusivity sums its couplings to the others by the heat flux, and we gave that sum's delta function a Gaussian's standard deviation of 1.5 meV, which is four spacings of the lower half of the modes. The modes have Bose–Einstein statistics, and the structure is frozen at every temperature. Anharmonicity, the long free paths of sound waves, any electrons' heat and a film's interfaces are left out.", "known_error": "It usually reads low, and it failed its check on films. For about 55 bulk oxide glasses at room temperature, it gave a median 0.8 of the measured value, and 0.65 to 1.1 for eight in ten. About a quarter of those were measured as diffusivities, which we multiplied by our own heat capacities. For 19 oxide and nitride films the median was 0.8 too, but that range was 0.5 to 1.6, and it predicted the changes between one laboratory's films no better than assuming none. In–Zn and In–Ga–Zn oxides read 0.45 to 0.75, and no oxide of Hf or Zr could be checked. Other temperatures are nearly unchecked, and the cold values can be much lower still, as Si₃N₄'s was at 100 K.", "at_300_k_w_per_m_k": 1.11, "along_x_y_and_z_at_300_k_w_per_m_k": [1.07, 1.15, 1.11], "by_temperature_w_per_m_k": {"100 K": 0.47, "150 K": 0.712, "200 K": 0.888, "250 K": 1.02, "300 K": 1.11, "400 K": 1.24, "500 K": 1.31, "600 K": 1.36}}, "dielectric_response": {"method": "Perturbation theory in r²SCAN+rVV10 by our DFT code, on a shifted 2×2×2 mesh, with the ions' part from the harmonic modes at Γ. One soft mode can dominate that part in a cell.", "known_error": "These weren't themselves checked against measurements. In 356 oxide cells both constants were a median 2% above those of a method in VASP, whose static constant erred by about 25% against measured oxides. That one was 1.6 to 1.8 times too high for five of nine films with much La or Zr, and only 0.4 to 0.6 of the four highest measured constants, those of Nb₂O₅, SrTa₂O₆, LaLuO₃ and a bismuth borate.", "electronic_dielectric_constant": 2.96, "static_dielectric_constant": 8.79, "mean_born_charges_e": {"Mg": 2.06, "N": -2.18, "O": -1.82, "Si": 3.19}}, "run_times": ["r²SCAN+rVV10 relaxation, perturbation theory with a field and Allen–Feldman sums in our DFT code (99 atoms): 373 s on 16 vCPUs (AMD EPYC)."]}